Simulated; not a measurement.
{"formula": "Ca(HSeO4)2·H2O", "space_group": "P2_1/c", "property": "relaxed structure and formation energy", "method": {"name": "r²SCAN+rVV10", "program": "dft", "known_error": "On molecular and organic crystals with hydrogen in our tests, none with a Hubbard U, it put 14 formation energies 0.1 eV per atom below their measured enthalpies, and made volumes 5% too small, on average. Its competing phases and elements may have used any of our builds. Put on one zero, their energies agreed within 0.13 meV per atom in nine of ten, but about one magnetic run in fifty ended in another state."}, "notes": ["The hull is built from a list of measured and predicted phases of these elements, in the same method. Most of those were relaxed by a learned potential and then loosely by DFT, which in a few left the potential's cell as it was.", "The formation energy leaves out zero-point energy, which matters with so much hydrogen.", "A label such as H1 counts that element's sites, in the structure's order.", "The formation energy is relative to fcc Ca, H₂ molecules, trigonal Se and O₂ molecules.", "Our list of phases has no other structure of this formula, so none was compared.", "The gap in r²SCAN+rVV10 is typically 20 to 30% too narrow, by our tests."], "values": {"formation_energy_eV_per_atom": -1.26, "energy_above_hull_meV_per_atom": 1, "cohesive_energy_eV_per_atom": 3.92, "band_gap_eV": 4.44, "gap_is_direct": true, "least_direct_gap_eV": 4.44, "density_g_per_cm3": 3.33, "volume_Å3_per_atom": 10.79, "magnetic_order": "none", "dimensions_of_bonding": 1, "is_polar": false, "nearest_neighbours_Å": {"H–O": 0.98, "Se–O": 1.61, "Ca–O": 2.33}, "neighbours": {"Ca": "8 O at 2.33 to 2.72 Å", "H1 and H2": "1 O at 0.98 Å, facing 1 O at 1.86 to 1.94 Å (O–H···O 170 to 174°)", "H3 and H4": "1 O at 1.00 to 1.02 Å, facing 1 O at 1.64 to 1.67 Å (O–H···O 171 to 173°)", "Se1 and Se2": "4 O at 1.61 to 1.72 Å [SeO₄ tetrahedron, angles 103 to 116°]", "O1, O2, O6, O8 and O9": "1 Se at 1.61 to 1.64 Å and 1 Ca at 2.33 to 2.44 Å", "O3": "1 Se at 1.64 Å and 2 Ca at 2.42 and 2.72 Å", "O4": "2 H at 0.98 Å (105° apart) and 1 Ca at 2.51 Å", "O5 and O7": "1 H at 1.00 to 1.02 Å and 1 Se at 1.71 to 1.72 Å"}, "lowest_mixture_of_other_formulas": [{"formula": "(H3O)HSeO4", "space_group": "Pbca", "share_of_atoms": 0.625, "formation_energy_eV_per_atom": -0.89, "structure_is_from": "the Materials Project"}, {"formula": "CaSeO4", "space_group": "I4_1/a", "share_of_atoms": 0.375, "formation_energy_eV_per_atom": -1.879, "structure_is_from": "the Materials Project"}], "energy_above_that_mixture_meV_per_atom": 1}, "structure": {"cell": {"a": 5.743, "b": 14.903, "c": 8.072, "beta": 92}, "sites": [["Ca", "4e", 0.2221, 0.1038, 0.0766], ["H", "4e", 0.1471, 0.2003, 0.5001], ["H", "4e", 0.1627, 0.205, 0.6919], ["H", "4e", 0.2586, 0.5086, -0.0361], ["H", "4e", 0.4861, 0.7043, 0.9083], ["Se", "4e", 0.239, 0.5765, 0.2193], ["Se", "4e", 0.2787, 0.6324, 0.7089], ["O", "4e", 0.0041, 0.6358, 0.1824], ["O", "4e", 0.0235, 0.665, 0.6385], ["O", "4e", 0.2041, 0.5259, 0.3972], ["O", "4e", 0.2348, 0.2281, 0.5925], ["O", "4e", 0.2462, 0.0119, 0.5818], ["O", "4e", 0.2743, 0.5258, 0.7596], ["O", "4e", 0.3146, 0.6888, 0.8928], ["O", "4e", 0.4783, 0.6338, 0.2164], ["O", "4e", 0.4962, 0.6589, 0.5971]], "relaxed_in": "r²SCAN+rVV10", "before_relaxation": {"source": "a measured one from the Crystallography Open Database", "space_group": "P2_1/c", "cell": {"a": 5.839, "b": 15.199, "c": 8.163, "beta": 91.99}, "sites": [["Ca", "4e", 0.2264, 0.1036, 0.0765], ["H", "4e", 0.16, 0.206, 0.516], ["H", "4e", 0.181, 0.209, 0.663], ["H", "4e", 0.249, 0.507, 0.014], ["H", "4e", 0.445, 0.709, 0.894], ["Se", "4e", 0.2381, 0.5748, 0.2213], ["Se", "4e", 0.2778, 0.6319, 0.7061], ["O", "4e", 0.0081, 0.6333, 0.1866], ["O", "4e", 0.0283, 0.6642, 0.6335], ["O", "4e", 0.2081, 0.5236, 0.3965], ["O", "4e", 0.2358, 0.2297, 0.5935], ["O", "4e", 0.245, 0.0105, 0.5826], ["O", "4e", 0.2734, 0.5275, 0.7573], ["O", "4e", 0.3099, 0.6874, 0.8883], ["O", "4e", 0.4735, 0.631, 0.2179], ["O", "4e", 0.4934, 0.6582, 0.5969]]}}, "measured": ["The calculation began from the structure of COD 1536920 (Zakharov et al., Zhurnal Neorganicheskoi Khimii 49, 1061, 2004)."], "notes_on_the_results": {"notes": ["DFT reaches this structure both by itself and after a learned potential has taken the relaxation's first steps. No distortion of lower symmetry was looked for, except any that an order of spins or orbitals brings, so the crystal may be unstable against one.", "Through its 8 O, Ca shares edges with 1 Ca and 1 Se, and corners with 5 Se. Through its 4 O, Se1 shares an edge with 1 Ca, and corners with 2 Ca. Through its 4 O, Se2 shares corners with 3 Ca.", "The strongest bonds, judged by their lengths, form chains, and the shortest contact between those is H–O at 1.64 Å. Between atoms other than H it is O–O at 2.65 Å.", "The relaxed crystal is itself among the listed phases, one from the Materials Project, and the Materials Project or the COD lists a sample in its space group.", "No moments survive from a start with parallel spins.", "The band gap is direct, at Γ."]}, "run_times": {"relaxation_and_ground_state": ["The learned potential PET-MAD, first guess at the structure, which DFT may not use (64 atoms): 26 s on 4 vCPUs (AMD EPYC).", "r²SCAN+rVV10 single point, 2 runs (64 atoms, 12 k-points, spin-polarised): 17 to 18 s each on 16 vCPUs (AMD EPYC).", "r²SCAN+rVV10 relaxation, 4 runs (64 atoms): from 17 s (12 k-points, 3 steps) to 28 s (12 k-points, 12 steps) on 16 vCPUs (AMD EPYC), summing to 97 s.", "r²SCAN+rVV10 single point with band energies, 2 runs (64 atoms, 18 k-points): 16 s (bands at 5 k-points) and 34 s (bands at 46 k-points) on 16 vCPUs (AMD EPYC).", "Together these used 50 vCPU-minutes."]}}